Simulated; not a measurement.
{"formula": "GaAl2CrS6", "space_group": "C2/c", "property": "lattice thermal conductivity", "of": {"temperature_K": 600}, "method": {"name": "the phonons' Boltzmann equation with three-phonon, four-phonon and isotope scattering but none by spins, and wave-like tunnelling between branches, on forces from r²SCAN", "program": "The DFT code, phono3py 4.13 and FourPhonon 1.3, with our own scripts for the force constants", "known_error": "In our test of r²SCAN near 300 K on 7 crystals with such strongly damped phonons, it was typically a factor of 1.4 from the measured value, and mostly too low. None of those was a metal or a magnet, or held hydrogen."}, "notes": ["The crystal is taken as perfectly ordered, and any mixing of its elements on one kind of site, as in a solid solution, would usually lower the conductivity, and greatly if their masses differ widely.", "The conductivity is a mean over directions, for the perfect lattice as it is at 0 K, whether or not that survives to this temperature.", "The force constants were fitted to the forces in 70 randomly displaced supercells, with Born charges found by perturbation theory with PBEsol+U, on the crystal as relaxed in that, with a U of 2.8 eV on Cr.", "The forces are those of the ferromagnetic state that was calculated, at 0 K. Heat that the spins carry is left out, and so is their scattering of phonons. That scattering would lower the lattice's part, above all where the spins are disordered. In our test at 300 K, MnF₂, MnO and MnTe, and NiO and Fe₂O₃ with a U, came out at 0.7 to 1.4 times their measured conductivities, but Cr₂O₃ at 3.4 times.", "The strongest bonds set the cubic forces' share, which says little of a loosely held atom.", "The carriers' medians are weighted by the heat that each mode carries, and that of the free path needn't be the product of the other two. These medians follow whichever modes still carry the heat, so more scattering can raise them.", "Branches are counted from the lowest at each wavevector.", "The phonons' mesh has 350 wavevectors, and a listed mode's share of the heat is that of all its equivalent wavevectors together. The modes nearest Γ also stand for the longer waves that the mesh misses, so their shares, and those of the lowest frequencies, depend on the mesh. The four-phonon rates are sampled at random, so the lifetime and share of a mode that is scattered mostly that way can be far off.", "Tunnelling between branches is in the conductivity, and is left out of the shares of the heat and of the medians.", "An element's sites are numbered in the order in which the structure lists them.", "The heat capacity and the diffusivity too are the vibrations' alone.", "Wavevectors q are in the reciprocal axes of the conventional cell.", "The remaining notes are on the crystal's structure and ground state.", "r²SCAN can choose the wrong magnetic order, or give one to a crystal that really has none."], "caution": "Some of these results are doubtful; see the notes after them.", "values": {"conductivity_W_per_m_K": 2.4, "conductivity_by_axis_W_per_m_K": {"a": 2.0, "b": 2.2, "c": 2.9}, "isotopically_pure_conductivity_W_per_m_K": 2.4, "conductivity_in_100_nm_grains_W_per_m_K": 1.7, "conductivity_by_axis_within_one_100_nm_grain_W_per_m_K": {"a": 1.5, "b": 1.6, "c": 2.1}, "frequency_below_which_heat_is_carried_in_100_nm_grains_cm-1": {"50%": 58, "90%": 186}, "percent_of_heat_by_the_lowest_three_branches_in_100_nm_grains": 77, "lattice_thermal_diffusivity_mm2_per_s": 1.1, "isochoric_heat_capacity_MJ_per_m3_K": 2.09, "heat_carriers": {"median_free_path_nm": 41, "median_speed_km_per_s": 3.8, "median_lifetime_ps": 9.9, "percent_of_heat_capacity_that_carries_half_the_heat": 0.28}, "frequency_below_which_heat_is_carried_cm-1": {"50%": 53, "90%": 136}, "percent_of_heat_by_frequency_cm-1": {"0 to 50": 45, "50 to 75": 35, "75 to 100": 6, "100 to 125": 3, "125 to 150": 1, "150 to 175": 2, "175 to 200": 1, "200 to 225": 1, "225 to 250": 1, "over 250": 4}, "percent_of_heat_by_branch": {"1": 22, "2": 36, "3": 27, "4": 1, "5": 0, "6": 0, "7 to 60": 14}, "modes_that_carry_the_most_heat": [{"branch": 3, "at": "q = (0, 0, 1/7)", "equivalent_wavevectors": 2, "frequency_cm-1": 54, "speed_km_per_s": 6.7, "lifetime_ps": 14, "percent_of_heat": 4.5}, {"branch": 2, "at": "q = (0, 1/5, 0)", "equivalent_wavevectors": 2, "frequency_cm-1": 27, "speed_km_per_s": 4.3, "lifetime_ps": 40, "percent_of_heat": 4.0}, {"branch": 2, "at": "q = (0, 0, 1/7)", "equivalent_wavevectors": 2, "frequency_cm-1": 33, "speed_km_per_s": 4.1, "lifetime_ps": 34, "percent_of_heat": 4.0}, {"branch": 3, "at": "q = (0, 1/5, 0)", "equivalent_wavevectors": 2, "frequency_cm-1": 41, "speed_km_per_s": 6.5, "lifetime_ps": 17, "percent_of_heat": 3.8}, {"branch": 3, "at": "q = (1/5, 0, 0)", "equivalent_wavevectors": 2, "frequency_cm-1": 38, "speed_km_per_s": 6.3, "lifetime_ps": 19, "percent_of_heat": 3.8}, {"branch": 3, "at": "q = (1/5, 0, −1/7)", "equivalent_wavevectors": 2, "frequency_cm-1": 61, "speed_km_per_s": 6.8, "lifetime_ps": 11, "percent_of_heat": 3.1}, {"branch": 3, "at": "q = (1/5, 1/5, 0)", "equivalent_wavevectors": 4, "frequency_cm-1": 55, "speed_km_per_s": 6.2, "lifetime_ps": 8.3, "percent_of_heat": 3.0}, {"branch": 2, "at": "q = (1/5, 1/5, 0)", "equivalent_wavevectors": 4, "frequency_cm-1": 31, "speed_km_per_s": 3.8, "lifetime_ps": 21, "percent_of_heat": 2.8}], "heat_capacity_weighted_anharmonic_linewidth_percent_of_frequency": 4.6, "cubic_forces_at_classical_thermal_displacements_percent_of_harmonic": 24, "four_phonon_percent_of_heat_carrying_phonons_scattering": 15, "tunnelling_percent_of_conductivity": 18}, "structure": {"cell": {"a": 11.689, "b": 10.721, "c": 6.199, "beta": 100.99}, "sites": [["Ga", "4e", 0, 0.2355, 0.25], ["Al", "8f", 0.1871, 0.0927, 0.7997], ["Cr", "4e", 0, 0.5885, 0.25], ["S", "8f", 0.1106, 0.4149, 0.1216], ["S", "8f", 0.1201, 0.2632, 0.6064], ["S", "8f", 0.1309, 0.0853, 0.124]], "relaxed_in": "r²SCAN", "starting_structure": "a calculated one from the Alexandria database"}, "ground_state": {"method": "r²SCAN", "program": "dft", "energy_above_hull_meV_per_atom": 82, "magnetic_order": "ferromagnetic", "kind_of_order_is_decided_in_this_method": false}, "notes_on_the_results": {"notes": ["The conductivity would be 18% higher without four-phonon scattering, and unchanged in the relaxation-time approximation.", "Our own correction for the longest sound waves, which phono3py's mesh samples poorly, gives 18% of the conductivity.", "The grains' walls are taken to scatter every phonon. The conductivity in grains includes 0.42 W/(m K) of tunnelling, which was calculated again with the walls' scattering added to the modes' widths. The values by axis within one grain include tunnelling.", "Tunnelling isn't calculated again for the mean values without four-phonon scattering and with one isotope of each element, but is held at 0.42 W/(m K).", "By the fitted force constants, the lowest optical mode at Γ is 85 cm⁻¹, with 67% of its kinetic energy on Ga and 22% on S (12% on S3); and the lowest mode of the waves that double the cell, at q = (1/2, 1/2, 0), is 65 cm⁻¹, with 42% of its kinetic energy on S (19% on S1 and 14% on S2), 29% on Ga, 15% on Cr and 14% on Al. A mode can be low because its atoms are heavy, so these shares needn't show which atom is held most loosely.", "At 600 K its phonons are strongly damped. Heat then also shifts their frequencies, which is left out, and can change the value by a third or more.", "A separate calculation of its harmonic spectrum, by frozen waves, found no imaginary mode at its own wavevectors.", "The remaining notes are on the crystal's structure and ground state.", "The magnetic order is undecided, since the lowest states are too close to rank with confidence.", "Without a U, the gap in r²SCAN of a compound with moments on an open d shell can be several times too narrow."]}, "run_times": {"this_property": ["Drawing of randomly displaced supercells: 2 s on 4 vCPUs (Intel Xeon).", "r²SCAN single point, 74 runs (spin-polarised): from 9 s (60 atoms, 6 k-points) to 2.6 min (100 atoms, 2×2×2 k-mesh) on 16 vCPUs, summing to 40 min.", "PBEsol+U single point (20 atoms, 30 k-points, spin-polarised): 14 s on 4 vCPUs (Intel Xeon).", "PBEsol+U single point (20 atoms, 108 k-points, spin-polarised): 15 s on 16 vCPUs (Intel Xeon).", "PBEsol+U relaxation (20 atoms, 30 k-points, spin-polarised, 6 steps): 8 s on 16 vCPUs (Intel Xeon).", "PBEsol+U single point with band energies, 3 runs (20 atoms, 108 k-points, spin-polarised): from 8 s (bands at 15 k-points) to 30 s (bands at 118 k-points) on 16 vCPUs, summing to 52 s.", "PBEsol+U DFPT permittivity and Born charges with their ground state (20 atoms, 64 k-points, further k-points of its own for the field's response, spin-polarised): 87 s on 16 vCPUs (Intel Xeon).", "phono3py and FourPhonon, phonon Boltzmann transport with three-phonon scattering and randomly sampled four-phonon processes, after a fit of force constants to given forces (20 atoms, 350 three-phonon q-points): 3.9 min on 16 vCPUs (AMD EPYC).", "Together these used 12 vCPU-hours."]}}